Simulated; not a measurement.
{"formula": "FeSi2", "space_group": "Cmce", "property": "sound speeds, the Debye temperature, and rough estimates of the thermal conductivity", "method": {"name": "Christoffel's equation for sound, starting from the crystal as relaxed in AM05", "program": "VASP 6.6.1", "run_in": "AM05", "by_quantity": ["Debye temperature, longitudinal speed of sound, transverse speed of sound: AM05, from the elastic constants"], "in_general": "The elastic constants, from strained cells in the ground state's own method, give the speeds and the Debye temperature. Cahill's model gives the conductivity of a glass, and Slack's formula a rough one for the crystal, with no scattering calculated and the anharmonicity guessed from Poisson's ratio. In our test on 51 measured crystals, with r²SCAN's elastic constants, Slack's was typically off by a factor of 2.6, either way. The ground state's own program gives the stresses. Our own scripts fit the elastic constants to them, and apply the published formulas."}, "structure": {"cell": {"a": 9.756, "b": 7.702, "c": 7.733}, "sites": [["Fe", "8d", 0.2157, 0, 0], ["Fe", "8f", 0, 0.1916, 0.187], ["Si", "16g", 0.1265, 0.0455, 0.7261], ["Si", "16g", 0.1285, 0.226, 0.4493]], "relaxed_in": "AM05", "starting_structure": "a measured one from the Crystallography Open Database"}, "values": {"longitudinal_sound_speed_of_a_polycrystal_in_km/s": 8.67, "shear_sound_speed_of_a_polycrystal_in_km/s": 5.23, "Debye_mean_of_the_sound_speeds_in_km/s": 5.78, "highest_sound_speed_in_any_direction_in_km/s": 9.02, "lowest_sound_speed_in_any_direction_in_km/s": 5.0, "acoustic_impedance_of_a_polycrystal_in_MRayl": 44.4, "Debye_temperature_from_the_elastic_constants_in_K": 749, "least_lattice_thermal_conductivity_at_300_K_by_Cahill's_model_in_W/(m_K)": 1.46, "lattice_thermal_conductivity_at_300_K_by_Slack's_formula_in_W/(m_K)": 26.2}, "notes_on_the_results": {"notes": ["Sound, from the elastic constants by VASP's AM05: in a polycrystal 8.67 km/s lengthwise and 5.23 in shear, from a bulk modulus of 198 GPa, a shear modulus of 140 GPa and a density of 5.12 g/cm³. Its acoustic impedance is 44.4 MRayl.", "The three waves' speeds in km/s are 8.42, 5.10 and 5.00 along a; 8.96, 5.40 and 5.10 along b; 8.90, 5.40 and 5.00 along c. Over all directions they range from 5.00 to 9.02.", "Debye temperature: 749 K, from a mean speed of 5.78 km/s, which is over the single crystal's directions and weights the slowest waves most.", "Cahill's model gives 1.46 W/(m K) at 300 K for the conductivity that its lattice would have as a glass, which is roughly the least that it could have.", "Slack's formula gives 26 W/(m K) at 300 K, for 24 atoms in the primitive cell and a Grüneisen parameter of 1.34, which is only guessed from Poisson's ratio, 0.21. No scattering of phonons was calculated."]}, "run_times": {"this_calculation": ["The learned potential PET-OMat, finite-difference Hessian to precondition DFT's relaxation, 6 runs (24 atoms): 12 to 13 s each on 4 vCPUs (AMD EPYC), summing to 77 s.", "VASP, AM05 relaxation in a fixed cell for the elastic constants, 6 runs (24 atoms, 192 k-points): from 6.7 min (3 steps) to 21 min (7 steps) on 32 vCPUs (AMD EPYC), summing to 81 min.", "Together these used 43 vCPU-hours."]}}